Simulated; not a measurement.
{"formula": "RbV2O4(IO3)3", "space_group": "Ima2", "property": "refractive index and optical absorption", "method": {"name": "r²SCAN by independent particles, moved to HSE06's gap, without excitons, local fields, phonons or spin–orbit coupling", "program": "dft", "known_error": "In our tests on 54 crystals with direct gaps over 1.2 eV, it missed the refractive index measured below the gap by 3% on average, while Abbe numbers were about a quarter too high, and absorption near the edge was often only half the measured."}, "notes": ["If p, d or f levels of I form a band edge, spin–orbit coupling mixes them, which can brighten a weak or forbidden transition, though not one that parity forbids, and can shrink the spread between polarisations.", "The onsets share the error of HSE06's gap. In our tests on 25 oxides of early transition metals to which it gave 2 to 4 eV, HSE06 missed the measured gap, mostly an edge of absorption, by 0.4 eV on average, and was usually too wide.", "Coordinates of k are in the reciprocal axes of the conventional cell.", "The remaining notes are on the crystal's structure and ground state.", "The gap in r²SCAN is typically 20 to 30% too narrow, by our tests."], "structure": {"cell": {"a": 13.841, "b": 10.376, "c": 8.094}, "sites": [["Rb", "4b", 0.25, 0.1095, 0.0011], ["V", "8c", 0.129, 0.0168, 0.4815], ["I", "4b", 0.25, 0.726, 0.2239], ["I", "8c", 0.0099, 0.2453, 0.2513], ["O", "4a", 0, 0, 0.5231], ["O", "4b", 0.25, 0.5168, 0.9013], ["O", "4b", 0.25, 0.6618, 0.4291], ["O", "8c", 0.0316, 0.1618, 0.9339], ["O", "8c", 0.0975, 0.6525, 0.8088], ["O", "8c", 0.1028, 0.1165, 0.2825], ["O", "8c", 0.1494, 0.6234, 0.1452], ["O", "8c", 0.1527, 0.134, 0.6054]], "relaxed_in": "r²SCAN", "starting_structure": "a measured one from the Crystallography Open Database"}, "values": {"refractive_index_at_long_wavelengths": 2.16, "electronic_permittivity": 4.69, "refractive_index_at_589_nm": 2.3, "refractive_index_at_589_nm_by_polarisation": {"along a": 2.56, "along b": 2.16, "along c": 2.15}, "birefringence_at_long_wavelengths": 0.287, "birefringence_at_589_nm": 0.412, "abbe_number": null, "onset_of_direct_absorption_at_1_per_μm_eV": 2.78, "onset_above_band_gap_eV": 0.06, "onset_of_direct_absorption_at_10_per_μm_eV": 3.22, "direct_absorption_at_589_nm_per_μm": 0, "efficiency_of_an_ideal_solar_cell_0.5_μm_thick_by_direct_absorption_percent": 7.3}, "ground_state": {"method": "r²SCAN", "program": "dft", "energy_above_hull_meV_per_atom": 1, "magnetic_order": "none"}, "notes_on_the_results": {"notes": ["Every transition is moved up by 0.94 eV, which makes the least direct gap 2.73 eV, as in HSE06. That is also its band gap, to within 0.02 eV.", "The transition across r²SCAN's least direct gap, at the zone-boundary point k = (1, 0, 0), is weak: its Kane energy 2|p|²/m is 0.16 eV, as a mean over polarisations (0.49 along a, 0.00 along b and 0.00 along c). That is summed over the 2 transitions within about 0.03 eV of the lowest. The first transition at that point whose mean Kane energy is 1 eV or more lies 1.03 eV higher.", "Some polarisation reaches 1 per μm at 2.75 eV, and at 3.16 eV all of them do, a spread of 0.41 eV. By axis, it is first reached at 2.75 eV along a, 2.86 eV along b and 3.16 eV along c.", "Up to 10 eV, the mean ε₂, smoothed by 0.1 eV, has peaks of 4.6 at 5.5 eV and 5.0 at 7.2 eV.", "The mean index rises by 0.1413 from 656 to 486 nm, for an Abbe number of 9.2, which doesn't count, since the crystal absorbs at or near those wavelengths.", "Sunlight (AM1.5G) offers 3.8 mA/cm² above the band gap of 2.72 eV, of which a film 500 nm thick on a mirror, with no reflection at its front, absorbs 3.3. With only the radiative loss of a perfect absorber with that gap, a film's efficiency would be 7.3%."]}, "run_times": {"this_property": ["HSE06 single point with band energies (38 atoms, 3×3×3 k-mesh, bands at 6 k-points): 73 s on 32 vCPUs (AMD EPYC).", "r²SCAN single point with independent-particle optics (38 atoms, 32 k-points, 16-point k-mesh for the optics, 305 bands, k·p interpolation between the k-points): 4.3 min on 4 vCPUs (AMD EPYC).", "r²SCAN single point with independent-particle optics (38 atoms, 32 k-points, 1 k-point for the optics, 76 empty bands): 42 s on 16 vCPUs (AMD EPYC).", "Together these used 67 vCPU-minutes."]}}